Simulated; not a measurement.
{"formula": "LaZnAl11O19", "space_group": "P6_3mc", "property": "electric field gradients and quadrupole couplings", "method": {"name": "r²SCAN", "program": "dft", "known_error": "In our tests on 74 crystals, 83 quadrupole couplings of various elements lay typically 10% from the measured ones, and within 25% four times in five, though small ones can be far off."}, "notes": ["The gradients are for atoms at rest. Vzz is the tensor's principal value of largest size. A coupling is the size of eQVzz/h, for the isotope's tabulated quadrupole moment Q (Stone, IAEA, INDC(NDS)-0833, 2021). A site's number counts its element's sites in the structure's order.", "The remaining notes are on the crystal's structure and ground state.", "The gap in r²SCAN is typically 20 to 30% too narrow, by our tests."], "caution": "Some of these results are doubtful; see the notes after them.", "structure": {"cell": {"a": 5.585, "c": 22.091}, "sites": [["La", "2b", "1/3", "2/3", 0.0003], ["Zn", "2b", "1/3", "2/3", 0.2751], ["Al", "2a", 0, 0, 0.2509], ["Al", "2a", 0, 0, 0.4853], ["Al", "2b", "1/3", "2/3", 0.4367], ["Al", "2b", "1/3", "2/3", 0.558], ["Al", "2b", "1/3", "2/3", 0.7233], ["Al", "6c", 0.1673, 0.8327, 0.8558], ["Al", "6c", 0.1682, 0.8318, 0.1406], ["O", "2a", 0, 0, 0.103], ["O", "2a", 0, 0, 0.4019], ["O", "2b", "1/3", "2/3", 0.1863], ["O", "2b", "1/3", "2/3", 0.805], ["O", "6c", 0.1474, 0.8526, 0.305], ["O", "6c", 0.1566, 0.8434, 0.6976], ["O", "6c", 0.1805, 0.8195, 0.4976], ["O", "6c", 0.4935, 0.5065, 0.8998], ["O", "6c", 0.4962, 0.5038, 0.0966]], "relaxed_in": "r²SCAN", "starting_structure": "a guess, made by putting other elements into another crystal's structure, and relaxing or resizing it with learned potentials"}, "values": {"sites": {"La": {"Vzz_1e21_V_per_m2": -11.2, "asymmetry": 0.0, "isotope": "139La", "quadrupole_coupling_size_MHz": 55.7, "highest_NQR_line_MHz": 11.9}, "Zn": {"Vzz_1e21_V_per_m2": 1.23, "asymmetry": 0.0, "isotope": "67Zn", "quadrupole_coupling_size_MHz": 3.63, "highest_NQR_line_MHz": 1.09}, "Al1": {"Vzz_1e21_V_per_m2": -0.43, "asymmetry": 0.0, "Vzz_axis": "along c", "isotope": "27Al", "quadrupole_coupling_size_MHz": 1.54, "highest_NQR_line_MHz": 0.461}, "Al2": {"Vzz_1e21_V_per_m2": 2.89, "asymmetry": 0.0, "Vzz_axis": "along c (towards a neighbouring O)", "isotope": "27Al", "quadrupole_coupling_size_MHz": 10.2, "highest_NQR_line_MHz": 3.07}, "Al3": {"Vzz_1e21_V_per_m2": 1.06, "asymmetry": 0.0, "Vzz_axis": "along c", "isotope": "27Al", "quadrupole_coupling_size_MHz": 3.75, "highest_NQR_line_MHz": 1.12}, "Al4": {"Vzz_1e21_V_per_m2": 0.99, "asymmetry": 0.0, "Vzz_axis": "along c", "isotope": "27Al", "quadrupole_coupling_size_MHz": 3.51, "highest_NQR_line_MHz": 1.05}, "Al5": {"Vzz_1e21_V_per_m2": 0.47, "asymmetry": 0.0, "Vzz_axis": "along c (towards a neighbouring O)", "isotope": "27Al", "quadrupole_coupling_size_MHz": 1.68, "highest_NQR_line_MHz": 0.504}, "Al6": {"Vzz_1e21_V_per_m2": 1.76, "asymmetry": 0.0, "Vzz_axis": "towards a neighbouring O", "isotope": "27Al", "quadrupole_coupling_size_MHz": 6.24, "highest_NQR_line_MHz": 1.87}, "Al7": {"Vzz_1e21_V_per_m2": -1.81, "asymmetry": 0.42, "Vzz_axis": "towards a neighbouring O", "isotope": "27Al", "quadrupole_coupling_size_MHz": 6.42, "highest_NQR_line_MHz": 1.86}, "O1": {"Vzz_1e21_V_per_m2": -1.11, "asymmetry": 0.0, "isotope": "17O", "quadrupole_coupling_size_MHz": 0.685, "highest_NQR_line_MHz": 0.206}, "O2": {"Vzz_1e21_V_per_m2": 1.88, "asymmetry": 0.0, "isotope": "17O", "quadrupole_coupling_size_MHz": 1.16, "highest_NQR_line_MHz": 0.348}, "O3": {"Vzz_1e21_V_per_m2": 2.5, "asymmetry": 0.0, "isotope": "17O", "quadrupole_coupling_size_MHz": 1.54, "highest_NQR_line_MHz": 0.463}, "O4": {"Vzz_1e21_V_per_m2": 3.52, "asymmetry": 0.0, "isotope": "17O", "quadrupole_coupling_size_MHz": 2.18, "highest_NQR_line_MHz": 0.655}, "O5": {"Vzz_1e21_V_per_m2": 2.53, "asymmetry": 0.09, "isotope": "17O", "quadrupole_coupling_size_MHz": 1.56, "highest_NQR_line_MHz": 0.468}, "O6": {"Vzz_1e21_V_per_m2": 3.1, "asymmetry": 0.06, "isotope": "17O", "quadrupole_coupling_size_MHz": 1.92, "highest_NQR_line_MHz": 0.575}, "O7": {"Vzz_1e21_V_per_m2": 3.93, "asymmetry": 0.87, "isotope": "17O", "quadrupole_coupling_size_MHz": 2.43, "highest_NQR_line_MHz": 0.658}, "O8": {"Vzz_1e21_V_per_m2": -2.61, "asymmetry": 0.97, "isotope": "17O", "quadrupole_coupling_size_MHz": 1.61, "highest_NQR_line_MHz": 0.429}, "O9": {"Vzz_1e21_V_per_m2": 2.01, "asymmetry": 0.92, "isotope": "17O", "quadrupole_coupling_size_MHz": 1.24, "highest_NQR_line_MHz": 0.334}}}, "ground_state": {"method": "r²SCAN", "program": "dft", "energy_above_hull_meV_per_atom": 0, "magnetic_order": "none"}, "notes_on_the_results": {"notes": ["By Löwdin's projections, Al2's p orbital along the axis of Vzz holds 0.38 electrons, and the two across it 0.43 each on average; Al6's p orbital along the axis of Vzz holds 0.41 electrons, and the two across it 0.43 each on average; Al7's p orbital along the axis of Vzz holds 0.42 electrons, and the two across it 0.42 each on average. These counts move charge from anions to cations, so they compare only between sites with like neighbours, and to about 0.03 electron. In our tests an imbalance of under 0.2 electron followed the gradient poorly.", "Where the asymmetry is near 1, Vzz's sign and axis say little."]}, "run_times": {"this_property": ["r²SCAN single point with electric field gradients (64 atoms, 98 k-points): 28 s on 16 vCPUs (AMD EPYC).", "r²SCAN single point (64 atoms, 98 k-points): 57 s on 16 vCPUs (Intel Xeon).", "Together these used 23 vCPU-minutes."]}}